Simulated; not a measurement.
{"formula": "V3CrIr4", "space_group": "Cmmm", "property": "relaxed structure and formation energy", "method": {"name": "r²SCAN", "program": "dft", "known_error": "On magnetic metals in our tests, it missed measured formation enthalpies by 0.08 eV per atom and volumes by 2% on average. Its competing phases and elements may have used any of our builds. Put on one zero, their energies agreed within 0.13 meV per atom in nine of ten, but about one magnetic run in fifty ended in another state."}, "notes": ["A learned potential took the relaxation's first steps, and DFT finished it. No distortion of lower symmetry was looked for, except any that an order of spins or orbitals brings, so the crystal may be unstable against one.", "The values with spin–orbit coupling rest on a further run, with no atom moved and the spins started along c. All the others leave it out.", "The hull is built from a list of measured and predicted phases of these elements, in the same method. Most of those were relaxed by a learned potential and then loosely by DFT, which in a few left the potential's cell as it was.", "In our tests the cohesive energies of 22 transition metals missed by 0.4 eV per atom on average, and a compound carries its elements' errors in proportion.", "The states at the Fermi level are averaged over about 0.1 eV.", "A label such as V1 counts that element's sites, in the structure's order.", "The formation energy is relative to bcc V, antiferromagnetic bcc Cr and fcc Ir.", "Our list of phases has no other structure of this formula, so none was compared.", "r²SCAN puts the magnetic metals Cr, Fe and Co too low in energy beside many of their compounds, so one that has been made can seem unstable, most of all where that element is among its competing phases. In our tests, the formation energies of CoSb, Co₂P, Zr₂Co, HfCo₂, FeGe, FeSi and Cr₃Si lay about 0.1 to 0.2 eV per atom above measured ones, but those of Pt's alloys with Cr or Fe (CrPt₃, FePt, FePt₃ and Fe₃Pt) lay about as far below.", "r²SCAN can give a metal moments that are too large, or that the real one lacks, and can choose the wrong order."], "structure": {"cell": {"a": 7.184, "b": 7.777, "c": 3.918}, "sites": [["V", "2a", 0, 0, 0], ["V", "4j", 0, 0.2755, 0.5], ["Cr", "2b", 0.5, 0, 0], ["Ir", "4e", 0.25, 0.25, 0], ["Ir", "4h", 0.2309, 0, 0.5]], "relaxed_in": "r²SCAN", "before_relaxation": {"source": "a calculated one, made by putting other elements into a structure from the Materials Project or the Crystallography Open Database and relaxing it with the learned potential PET-OMat", "space_group": "Cmmm", "cell": {"a": 7.24, "b": 7.771, "c": 3.909}, "sites": [["V", "2a", 0, 0, 0], ["V", "4j", 0, 0.2829, 0.5], ["Cr", "2b", 0.5, 0, 0], ["Ir", "4e", 0.25, 0.25, 0], ["Ir", "4h", 0.2305, 0, 0.5]]}}, "values": {"formation_energy_eV_per_atom": -0.493, "energy_above_hull_meV_per_atom": 24, "cohesive_energy_eV_per_atom": 6.24, "band_gap_eV": 0.0, "states_at_fermi_level_per_eV_per_atom": 0.71, "unenhanced_sommerfeld_coefficient_mJ_per_K2_per_mol_of_atoms": 1.68, "density_g_per_cm3": 14.77, "volume_Å3_per_atom": 13.68, "magnetic_order": "ferrimagnetic", "kind_of_order_is_decided_in_this_method": true, "net_moment_μB_per_formula_unit": 0.22, "formation_energy_with_spin_orbit_eV_per_atom": -0.492, "band_gap_with_spin_orbit_eV": 0.0, "states_at_fermi_level_with_spin_orbit_per_eV_per_atom": 0.73, "dimensions_of_bonding": 3, "is_polar": false, "nearest_neighbours_Å": {"V–Ir": 2.57, "V–Cr": 2.62}, "neighbours": {"V1": "8 Ir (4 at 2.57 and 4 at 2.65 Å) and 4 V at 2.90 Å [cuboctahedron]", "V2": "8 Ir (2 at 2.61, 4 at 2.66 and 2 at 2.71 Å), 2 Cr at 2.62 Å and 2 V at 2.90 Å [cuboctahedron]", "Cr": "4 V at 2.62 Å and 8 Ir (4 at 2.65 and 4 at 2.75 Å) [cuboctahedron]", "Ir1": "6 V (2 at 2.65 and 4 at 2.66 Å), 2 Cr at 2.65 Å and 4 Ir at 2.76 Å [cuboctahedron]", "Ir2": "6 V (2 at 2.57, 2 at 2.61 and 2 at 2.71 Å), 2 Cr at 2.75 Å and 4 Ir at 2.76 Å [cuboctahedron]"}, "shortest_distances_of_other_pairs_Å": {"Cr–Cr": 3.92}, "lowest_mixture_of_other_formulas": [{"formula": "VIr", "space_group": "Cmmm", "share_of_atoms": 0.625, "formation_energy_eV_per_atom": -0.605, "structure_is_from": "the Materials Project"}, {"formula": "VIr3", "space_group": "P6_3/mmc", "share_of_atoms": 0.25, "formation_energy_eV_per_atom": -0.554, "structure_is_from": "the Materials Project"}, {"formula": "Cr", "share_of_atoms": 0.125}], "energy_above_that_mixture_meV_per_atom": 24}, "notes_on_the_results": {"notes": ["The VIr₃ in the mixture lies 19 meV per atom below a measured form, which is in space group Pm-3m (COD 1538096)."]}, "run_times": {"relaxation_and_ground_state": ["The learned potential PET-OMat, first guess at the structure, which DFT may not use (8 atoms): 8 s on 4 vCPUs (AMD EPYC).", "r²SCAN single point (8 atoms, 90 k-points, spin-polarised): 2.1 min on 4 vCPUs (AMD EPYC).", "r²SCAN single point (16 atoms, 216 k-points, spin-polarised, light settings): 7.5 min on 32 vCPUs (AMD EPYC).", "r²SCAN single point (16 atoms, 216 k-points, spin-polarised, light settings): 2.0 min on 16 vCPUs (AMD EPYC).", "r²SCAN relaxation, 4 runs (spin-polarised): from 19 s (8 atoms, 350 k-points, 7 steps) to 60 s (16 atoms, 500 k-points, 6 steps) on 16 vCPUs (AMD EPYC), summing to 2.5 min.", "r²SCAN single point, 6 runs (8 atoms, light settings): from 13 s (448 k-points) to 33 s (448 k-points, spin-polarised) on 4 vCPUs (AMD EPYC), summing to 2.0 min.", "r²SCAN single point, 9 runs (spin-polarised): from 15 s (8 atoms, 784 k-points) to 33 s (16 atoms, 500 k-points) on 16 vCPUs (AMD EPYC), summing to 3.5 min.", "r²SCAN single point, with its SCF unconverged (16 atoms, 216 k-points, spin-polarised, light settings): 4.8 min on 16 vCPUs (AMD EPYC).", "r²SCAN single point with band energies (8 atoms, 784 k-points, bands at 322 k-points, spin-polarised): 27 s on 16 vCPUs (AMD EPYC).", "r²SCAN single point with density of states (8 atoms, 192 k-points, 1,536-point k-mesh for the density of states, spin-polarised): 18 s on 16 vCPUs (AMD EPYC).", "r²SCAN+SOC single point with density of states (8 atoms, 192 k-points, 1,536-point k-mesh for the density of states): 50 s on 16 vCPUs (AMD EPYC).", "Together these used 8.1 vCPU-hours."]}}